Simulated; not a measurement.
{"formula": "CrV(PO4)2F2", "space_group": "P-1", "property": "refractive index and optical absorption", "method": {"name": "r²SCAN+U by independent particles, moved to HSE06's gap, without excitons, local fields, phonons or spin–orbit coupling", "program": "dft", "known_error": "We have no test on magnets, and in our tests on 54 other crystals with direct gaps over 1.2 eV, it missed the refractive index measured below the gap by 3% on average."}, "notes": ["HSE06 can hold up moments and open a false gap in a compound that is really a metal, as many with one d electron or a mixed valence are.", "The onsets share the error of HSE06's gap. In our tests on 44 magnetic insulators of 3d metals, HSE06 missed the measured gap, mostly an edge of absorption, by 0.7 eV on average, and was usually too wide.", "Coordinates of k are in the reciprocal axes of the conventional cell.", "The remaining notes are on the crystal's structure and ground state.", "In our tests on oxides, the gap in r²SCAN with a U missed measured ones by 0.5 eV on average, and was about as often too wide as too narrow.", "r²SCAN+U can choose the wrong magnetic order, or give one to a crystal that really has none."], "caution": "Some of these results are doubtful; see the notes after them.", "values": {"refractive_index_at_long_wavelengths": 2.16, "electronic_permittivity": 4.68, "refractive_index_at_589_nm": 2.3, "refractive_index_at_589_nm_by_polarisation": {"at 40° from c": 2.11, "at 47° from a": 2.31, "at 47° from b": 2.58}, "birefringence_at_long_wavelengths": 0.506, "birefringence_at_589_nm": 0.467, "abbe_number": null, "onset_of_direct_absorption_at_1_per_μm_eV": 1.77, "onset_above_band_gap_eV": 0.1, "onset_of_direct_absorption_at_10_per_μm_eV": 1.88, "direct_absorption_at_589_nm_per_μm": 12, "efficiency_of_an_ideal_solar_cell_0.5_μm_thick_by_direct_absorption_percent": 25.2}, "structure": {"cell": {"a": 5.024, "b": 5.155, "c": 7.194, "alpha": 110.24, "beta": 107.73, "gamma": 93.76}, "sites": [["Cr", "1a", 0, 0, 0], ["V", "1h", 0.5, 0.5, 0.5], ["P", "2i", 0.0838, 0.3736, 0.7486], ["O", "2i", 0.1484, 0.1385, 0.8236], ["O", "2i", 0.1646, 0.6648, 0.9207], ["O", "2i", 0.2471, 0.3665, 0.5943], ["O", "2i", 0.2399, 0.6855, 0.3858], ["F", "2i", 0.3539, 0.1865, 0.2428]], "relaxed_in": "r²SCAN+U (U = 1 eV on Cr and 1 eV on V)", "starting_structure": "a calculated one from the Materials Project"}, "ground_state": {"method": "r²SCAN+U", "program": "dft", "energy_above_hull_meV_per_atom": 49, "magnetic_order": "ferromagnetic", "kind_of_order_is_decided_in_this_method": false}, "notes_on_the_results": {"notes": ["Every transition is moved up by 1.10 eV, which makes the least direct gap 1.75 eV, as in HSE06. The band gap in HSE06 is 1.67 eV, and without phonons nothing is absorbed between the two.", "The transition across r²SCAN+U's least direct gap, at the zone-boundary point k = (0, 0.5, 0), is weak: its Kane energy 2|p|²/m is 0.13 eV, as a mean over polarisations. No transition at that point up to 3.0 eV higher has a mean Kane energy of 1 eV.", "Some polarisation reaches 1 per μm at 1.75 eV, and at 2.07 eV all of them do, a spread of 0.32 eV. The first polarisation lies at 33° from c and the last at 53° from a, 84° apart.", "Up to 9 eV, the mean ε₂, smoothed, has peaks of 2.5 at 2.1 eV, 5.7 at 3.5 eV, 2.4 at 6.7 eV and 2.4 at 7.5 eV.", "Light of 589 nm lies above the direct gap, so the index there is the real part of a complex one, which we haven't tested and which can change fast with the wavelength. The mean index doesn't rise from 656 nm to 486, where it is 2.63 and 2.07, so it has no Abbe number.", "Sunlight (AM1.5G) offers 23.5 mA/cm² above the band gap of 1.67 eV, of which a film 500 nm thick on a mirror, with no reflection at its front, absorbs 20.1 by direct transitions. With only the radiative loss of a perfect absorber with that gap, a film's efficiency would be 25.2%. That is as uncertain as the absorption near the edge.", "The shift exceeds the gap that it corrects, so the strength of the absorption near the edge is uncertain. Where that absorption is strong, the index is uncertain too, even at long wavelengths. In a magnet one shift for all transitions is crude, and those within an ion's own shell, which colour many such crystals, are missing.", "The remaining notes are on the crystal's structure and ground state.", "The magnetic order is undecided, since the lowest states are too close to rank with confidence.", "The gap depends on the order: in r²SCAN+U and on the same k-points, another state, with opposed spins and no net moment, has a gap that is 0.09 eV wider."]}, "run_times": {"this_property": ["HSE06 single point with band energies (14 atoms, 48 k-points, bands at 6 k-points, spin-polarised): 48 s on 16 vCPUs (AMD EPYC).", "r²SCAN+U single point with independent-particle optics, 2 runs (14 atoms, 300 k-points, spin-polarised): 48 s (1 k-point for the optics, 28 empty bands) and 9.4 min (48 empty bands) on 16 vCPUs (AMD EPYC).", "Together these used 2.9 vCPU-hours."]}}